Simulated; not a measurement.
{"formula": "Ca2RhB10", "space_group": "Pbam", "property": "orbital make-up of the electronic states", "method": {"name": "r²SCAN, with Löwdin's projections of the states", "program": "our DFT code", "known_error": "In our tests on 61 crystals, our DFT code and VASP agreed within 0.05 eV on a centre and 1 point on a share nine times in ten, but another choice of orbitals often changes a share by 10 to 60% of itself, and typically moves a centre by 0.1 eV, or by 0.3 for an early metal's d and 0.7 for a metal's p."}, "notes": ["Our DFT code projects the states on free atoms' orbitals, made orthogonal by Löwdin's method, and our own script averages over energy, so counts and shares are approximate.", "A shell's centre is the mean energy of the middle 80% of its filled states, over all its element's atoms, and its marks are the means around their 10% and 90% points. Its count includes its share of the bonds, so a formally empty shell has one too.", "Energies are from the Fermi level, and states are counted down to −12 eV, or −17 for B 2p. A shell may have gaps between its marks, so its centre is a mean and needn't be a level. Weight in a distant band can pull a mark far out, and the centre too.", "Densities of states are of both spins, and are converged to about 5%, except beside narrow peaks and in dips. Those at the Fermi level are averaged over about 0.1 eV, so beside a steep edge they take in its tail.", "The rest of the states lies in shells that aren't named, such as most elements' outer s, or in no orbital, as between the atoms. Most metals' empty p shells aren't projected on, so their neighbours' counts and shares take in part of that weight.", "The empty d shell of Ca is projected on for the shares, and not for the counts.", "The d shell of Ca is wide enough to take in part of the neighbours' states, so its weight at the Fermi level can be too high."], "structure": {"cell": {"a": 5.701, "b": 11.405, "c": 4.176}, "sites": [["Ca", "4g", 0.2072, 0.365, 0], ["Rh", "2b", 0, 0, 0.5], ["B", "4h", 0.0518, 0.1922, 0.5], ["B", "4h", 0.118, 0.5441, 0.5], ["B", "4h", 0.1421, 0.6976, 0.5], ["B", "8i", 0.2159, 0.1185, 0.1989]], "relaxed_in": "r²SCAN", "starting_structure": "a calculated one from the Alexandria database"}, "values": {"filled_shells": {"Rh 4d": {"electrons_per_atom": 8.1, "centre_eV": -2.68, "lower_mark_eV": -5.6, "upper_mark_eV": -1.0}, "B 2p": {"electrons_per_atom": 2.6, "centre_eV": -4.13, "lower_mark_eV": -9.9, "upper_mark_eV": -0.9}}, "states_at_the_fermi_level_per_eV_per_atom": 0.18, "mean_states_per_eV_per_atom_in_ranges_from_the_fermi_level": {"−1.5 to 0 eV": 0.37, "−0.3 to 0 eV": 0.21, "0 to 0.3 eV": 0.13, "0 to 1.5 eV": 0.088}, "shares_at_the_fermi_level_percent": {"B 2p": 73, "Rh 4d": 13, "Ca 3d": 8, "the rest": 6}, "states_at_the_fermi_level_per_eV_per_atom_of_its_element": {"Ca 3d": 0.093, "Rh 4d": 0.31, "B 2p": 0.17}}, "ground_state": {"method": "r²SCAN", "program": "our DFT code", "energy_above_hull_meV_per_atom": 61, "magnetic_order": "none"}, "notes_on_the_results": {"notes": ["Within 1.5 eV of the Fermi level the density of states, per eV and atom and averaged over about 0.1 eV, is highest (0.49) at the lower end of that range. Within 1.5 eV of the Fermi level it is lowest (0.045) at +0.90 eV."]}, "run_times": {"this_property": ["Our DFT code, r²SCAN single point with density of states, 2 runs (26 atoms, 162 k-points, 1,152-point k-mesh for the density of states): 39 to 53 s each on 16 vCPUs (AMD EPYC).", "Of these, the runs added for the analysis of the shells (methods run: r²SCAN) used 14 vCPU-minutes.", "Of these, the runs added for the analysis of the Fermi level (methods run: r²SCAN) used 10 vCPU-minutes.", "A calculation may also rest on runs that weren't added for it."]}}